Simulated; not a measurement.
{"formula": "Ni5Cu", "space_group": "Amm2", "property": "magnetic ground state among collinear orders", "method": {"name": "r²SCAN", "program": "dft", "known_error": "On metals of V to Ni other than oxides and halides in our tests, it told rightly whether a magnet has a net moment or is an antiferromagnet in 82 of 96, made strong magnets' net moments 14% too large on average, and gave moments to 13 of 22 that have no magnetic order. Its competing phases and elements may have used any of our builds. Put on one zero, their energies agreed within 0.13 meV per atom in nine of ten, but about one magnetic run in fifty ended in another state."}, "notes": ["The moments are spins alone, and a site's is that within a sphere whose radius is about 0.4 of its atom's shortest bond.", "A label such as Ni1 counts that element's sites, in the structure's order.", "Moments that are too large can reverse the polarisation's sign, as they do in iron.", "In our tests r²SCAN made most magnetic metals' net moments too large, a few by over half. A weak moment can be several times too large, and even a large one may not be real."], "caution": "Some of these results are doubtful; see the notes after them.", "values": {"magnetic_order": "ferromagnetic", "kind_of_order_is_decided_in_this_method": true, "net_moment_μB_per_formula_unit": 3.4, "magnetisation_T": 0.62, "site_moments_μB": {"Ni1": 0.69, "Ni2": 0.74, "Ni3": 0.78, "Ni4": 0.75, "Ni5": 0.76}, "spin_polarisation_at_fermi_level_percent": -76, "list_of_orders": [{"order": "parallel spins", "energy_meV_per_magnetic_atom": 0}, {"order": "spins opposed in none of the Ni4–Ni5 pairs at 2.42 Å, none of the Ni3–Ni4 pairs at 2.47 Å, none of the Ni2–Ni3 pairs at 2.47 Å, all of the Ni1–Ni2 pairs at 2.49 Å and none of the Ni1–Ni1 pairs at 4.06 Å", "energy_meV_per_magnetic_atom": 13.9}, {"order": "spins opposed in none of the Ni4–Ni5 pairs at 2.42 Å, half of the Ni3–Ni4 pairs at 2.47 Å, none of the Ni2–Ni3 pairs at 2.47 Å, none of the Ni1–Ni2 pairs at 2.49 Å and all of the Ni1–Ni1 pairs at 4.06 Å", "energy_meV_per_magnetic_atom": 33}, {"order": "spins opposed in all of the Ni4–Ni5 pairs at 2.42 Å, none of the Ni3–Ni4 pairs at 2.47 Å, all of the Ni2–Ni3 pairs at 2.47 Å, all of the Ni1–Ni2 pairs at 2.49 Å and none of the Ni1–Ni1 pairs at 4.06 Å (0.5 to 0.7 μB on Ni)", "energy_meV_per_magnetic_atom": 50}]}, "structure": {"cell": {"a": 4.06, "b": 2.463, "c": 12.816}, "sites": [["Ni", "2a", 0, 0, 0], ["Ni", "2a", 0, 0, 0.3316], ["Ni", "2a", 0, 0, 0.6646], ["Ni", "2b", 0.5, 0, 0.1125], ["Ni", "2b", 0.5, 0, 0.7748], ["Cu", "2b", 0.5, 0, 0.4432]], "relaxed_in": "r²SCAN", "starting_structure": "a calculated one from the Alexandria database"}, "ground_state": {"method": "r²SCAN", "program": "dft", "energy_above_hull_meV_per_atom": 62}, "notes_on_the_results": {"notes": ["By their coarse meshes of k-points, the list's energies can be several meV off.", "The polarisation is averaged over about 0.1 eV, and is negative since it favours the minority spin.", "Another structure of this formula, one from Alexandria in space group P4/mmm, lies 38 meV per atom below the crystal.", "This is the lowest state found from 39 collinear starts. The list's distances and energies, per Ni, are from rougher runs with fewer k-points, on the structure relaxed from parallel spins. With the two compared states relaxed and with the full k-points, the best other state lies 13.4 meV per Ni higher. The list leaves out further states, from +40 up."]}}